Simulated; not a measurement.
{"formula": "Ba3TeO6", "space_group": "P2_1/c", "property": "large polarons", "method": {"name": "r²SCAN, by Fröhlich's model and Feynman's solution of it, from the band masses, the Born charges and the vibrations at Γ", "program": "dft", "known_error": "In our tests on six simple semiconductors and halides, the electrons' coupling lay within 20% of the value that follows from measurements in five (listed by Devreese, arXiv:cond-mat/0004497) and was half of it in CuCl (whose measured phonon we took from memory), and holes, edges of d or f bands and compounds of Pb, Bi or Po weren't tested."}, "notes": ["Spin–orbit coupling is left out. Where an edge is made of the levels of Te, other than s levels, it can change that carrier's mass severalfold, and the other values change with the mass.", "Masses are in electron masses, at the polar phonons' energy from each band edge, and α is the Fröhlich coupling. The model leaves out short-range forces, which can trap a carrier whatever its α.", "Here k is in the reciprocal vectors of the cell that is given.", "The remaining notes are on the crystal's structure and ground state.", "The gap in r²SCAN is typically 20 to 30% too narrow, by our tests."], "caution": "The crystal's structure or ground state is in some doubt; see the notes after the results.", "structure": {"cell": {"a": 6.24, "b": 6.228, "c": 10.688, "beta": 124.61}, "sites": [["Ba", "2a", 0, 0, 0], ["Ba", "4e", 0.261, 0.0271, 0.7519], ["Te", "2d", 0.5, 0, 0.5], ["O", "4e", 0.2069, 0.0246, 0.2887], ["O", "4e", 0.3008, 0.69, 0.0411], ["O", "4e", 0.3692, 0.2454, 0.5502]], "relaxed_in": "r²SCAN", "starting_structure": "a calculated one from the Alexandria database"}, "values": {"electron_frohlich_coupling": 2.92, "electron_polaron_binding_meV": 146, "electron_polaron_mass_m_e": 1.2, "hole_frohlich_coupling": null, "hole_polaron_binding_meV": null, "hole_polaron_mass_m_e": null, "mean_longitudinal_polar_phonon_meV": 48}, "ground_state": {"method": "r²SCAN", "program": "dft", "energy_above_hull_meV_per_atom": 16, "magnetic_order": "none"}, "notes_on_the_results": {"notes": ["ε∞ is 3.70 and ε₀ is 16.1, and 1/ε∞ − 1/ε₀, as a mean over directions, is 0.208. The longitudinal polar modes that screen most lie between 25 and 84 meV. One mean stands for them only roughly.", "Electrons, at Γ: the conductivity mass is 0.64, and α uses ⟨√m⟩² = 0.64. Summed over the polar modes, α is 2.92, and with a mean phonon of 48 meV the length √(ħ/2mω) is 11.2 Å. The polaron is bound by 146 meV, and its mass is 1.2.", "Holes, at the zone-boundary point k = (0.5, 0, 0): the conductivity mass is 2.3, and α uses ⟨√m⟩² = 4.7. Summed over the polar modes, α is 7.90, and with a mean phonon of 48 meV the length √(ħ/2mω) is 4.1 Å. The polaron is bound by 455 meV, and its mass is 120. By direction and band, the masses run from about 1.4 to 19 or more, so one mass stands for them only roughly. The polaron's binding and mass are unsure, since so strongly coupled a carrier may well trap itself and hop, which a large polaron's model doesn't describe. None of these numbers for the holes counts as a value, since in r²SCAN another valley at a point near k = (0.23, 0.35, 0.26), or a flat stretch of the band, lies within 0.05 eV of their edge, and the model leaves that out.", "The remaining notes are on the crystal's structure and ground state.", "The crystal lies 16 meV per atom above another structure of this formula, one built by analogy with a form of Sr₃TeO₆, in space group P-1."]}, "run_times": {"this_property": ["r²SCAN DFPT Γ-point phonons, permittivity and Born charges with their ground state (20 atoms, 36 k-points, further k-points of its own for the field's response): 53 s on 16 vCPUs (Intel Xeon).", "r²SCAN single point with band energies, 5 runs (20 atoms, 36 k-points): from 4 s (bands at 25 k-points) to 18 s (bands at 105 k-points) on 16 vCPUs, summing to 49 s.", "r²SCAN single point with band energies, 2 runs (20 atoms, 36 k-points, bands at 10 k-points): 22 to 24 s each on 4 vCPUs (Intel Xeon).", "Together these used 30 vCPU-minutes."]}}